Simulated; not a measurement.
{"formula": "La6AuN", "space_group": "R-3", "property": "relaxed structure and formation energy", "method": {"name": "r²SCAN", "program": "dft", "known_error": "On alloys and other crystals with few anions or none in our tests, it missed measured formation enthalpies by 0.05 eV per atom and volumes by 1.5% on average. Its competing phases and elements may have used any of our builds. Put on one zero, their energies agreed within 0.13 meV per atom in nine of ten, but about one magnetic run in fifty ended in another state."}, "notes": ["A learned potential took the relaxation's first steps, and DFT finished it. No distortion of lower symmetry was looked for, except any that an order of spins or orbitals brings, so the crystal may be unstable against one.", "The values with spin–orbit coupling rest on a further run, with no atom moved and the spins started along c. All the others leave it out.", "The hull is built from a list of measured and predicted phases of these elements, in the same method. Most of those were relaxed by a learned potential and then loosely by DFT, which in a few left the potential's cell as it was.", "In our tests the cohesive energies of 22 transition metals missed by 0.4 eV per atom on average, and a compound carries its elements' errors in proportion.", "The states at the Fermi level are averaged over about 0.1 eV.", "The formation energy is relative to double hcp La, fcc Au and N₂ molecules.", "Our list of phases has no other structure of this formula, so none was compared."], "caution": "Some of these results are doubtful; see the notes after them.", "values": {"formation_energy_eV_per_atom": -0.554, "energy_above_hull_meV_per_atom": 90, "cohesive_energy_eV_per_atom": 4.53, "band_gap_eV": 0.0, "states_at_fermi_level_per_eV_per_atom": 0.69, "unenhanced_sommerfeld_coefficient_mJ_per_K2_per_mol_of_atoms": 1.63, "density_g_per_cm3": 6.6, "volume_Å3_per_atom": 32.82, "magnetic_order": "ferromagnetic", "kind_of_order_is_decided_in_this_method": true, "net_moment_μB_per_formula_unit": 1.95, "formation_energy_with_spin_orbit_eV_per_atom": -0.561, "band_gap_with_spin_orbit_eV": 0.0, "states_at_fermi_level_with_spin_orbit_per_eV_per_atom": 0.74, "dimensions_of_bonding": 3, "is_polar": false, "nearest_neighbours_Å": {"La–N": 2.56, "La–Au": 3.04}, "neighbours": {"La": "1 N at 2.56 Å, 1 Au at 3.04 Å (N–La–Au 132°) and 7 La at 3.58 to 3.95 Å", "Au": "6 La at 3.04 Å [octahedron]", "N": "6 La at 2.56 Å [NLa₆ octahedron]"}, "lowest_mixture_of_other_formulas": [{"formula": "La3AuN", "space_group": "Pnma", "share_of_atoms": 0.625, "formation_energy_eV_per_atom": -1.03, "structure_is_from": "OQMD"}, {"formula": "La", "share_of_atoms": 0.375}], "energy_above_that_mixture_meV_per_atom": 90}, "structure": {"cell": {"a": 6.827, "c": 19.518}, "sites": [["La", "18f", 0.016, 0.366, 0.0925], ["Au", "3a", 0, 0, 0], ["N", "3b", 0, 0, 0.5]], "relaxed_in": "r²SCAN", "before_relaxation": {"source": "a calculated one from the Alexandria database", "space_group": "R-3", "cell": {"a": 6.742, "c": 19.738}, "sites": [["La", "18f", 0.0154, 0.3682, 0.0928], ["Au", "3a", 0, 0, 0], ["N", "3b", 0, 0, 0.5]]}}, "notes_on_the_results": {"notes": ["DFT often gives a metal weak moments that the real one lacks, so this one's may not be real."]}, "run_times": {"relaxation_and_ground_state": ["The learned potential PET-MAD, first guess at the structure, which DFT may not use (8 atoms): 15 s on 4 vCPUs (Intel Xeon).", "r²SCAN single point, 6 runs (8 atoms): from 16 s to 41 s (both of those: 5×5×5 k-mesh, spin-polarised, light settings) on 4 vCPUs, summing to 2.5 min.", "r²SCAN single point, 6 runs: from 13 s (8 atoms, 432 k-points) to 90 s (8 atoms, 5×5×5 k-mesh, spin-polarised, light settings) on 16 vCPUs, summing to 3.0 min.", "r²SCAN relaxation, 2 runs (8 atoms, 196 k-points): 10 s (5 steps) and 22 s (spin-polarised, 6 steps) on 16 vCPUs.", "r²SCAN single point with band energies (8 atoms, 432 k-points, bands at 138 k-points, spin-polarised): 60 s on 16 vCPUs (Intel Xeon).", "r²SCAN single point with density of states (8 atoms, 81 k-points, 648-point k-mesh for the density of states, spin-polarised): 32 s on 16 vCPUs (Intel Xeon).", "r²SCAN+SOC single point with density of states (8 atoms, 81 k-points, 648-point k-mesh for the density of states): 46 s on 16 vCPUs (AMD EPYC).", "Together these used 1.8 vCPU-hours."]}}